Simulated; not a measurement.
{"formula": "Ag2InGaS4", "space_group": "I-4", "property": "point defect", "of": {"defect": "Cr on Ga's site"}, "method": {"name": "r²SCAN supercell at one k-point, searched from several starting structures in PBEsol, corrected for its size, and set against HSE06's band edges", "program": "VASP 6.6.1, with our DFT code for the band edges and the permittivity, and pydefect 0.10.1 for the correction", "known_error": "Twenty-nine levels of Ti to Cu, nearly all in tetrahedral semiconductors, were 0.2 eV from measured ones on average, but both in gaps of over 3.5 eV were 0.8 too high; formation energies were 0.5 eV off for Schottky and Frenkel pairs, nearly all in halides, and a like calculation of neutral oxygen vacancies was 0.8 eV off."}, "notes": ["Charges from +3 to −3 were calculated, in a supercell of 48 atoms whose images lie 10.7 Å apart. There, at one mean-value k-point, away from Γ, VASP relaxed 35 defect structures with PBEsol, and then, with r²SCAN, the best at each charge that the defect held. A relaxation stops, often at its first step in the second functional, once it is predicted to gain under 4 meV more in the first or 8 meV in the second, and that gain is counted. One that runs out of steps may have up to 50 meV left. The size correction (after Kumagai and Oba) uses a static permittivity of 9.3 to 9.5 by axis.", "The remaining notes are on the crystal's structure and ground state.", "r²SCAN puts Cu's and Ag's filled d levels too high, so such a compound's gap is typically 0.6 to 1.1 eV too narrow, and can close."], "caution": "Some of these results are doubtful; see the notes after them.", "values": {"host_band_gap_eV": 1.83, "stable_charges": [1, 0, -1], "further_charges_may_be_stable": true, "transition_levels": [{"charges": "+1/0", "above_valence_band_eV": 0.81, "below_conduction_band_eV": 1.02}, {"charges": "0/-1", "above_valence_band_eV": 1.72, "below_conduction_band_eV": 0.11}], "formation_energy_with_fermi_level_at_valence_band_top_eV": {"+1": 0.37, "0": 1.18, "-1": 2.9, "-2": 5.64}, "formation_energy_with_fermi_level_in_mid_gap_eV": 1.18, "growth_for_these_energies": {"favours_the_defect": "most", "chemical_potentials_from_elements_at_0_K_eV": {"Cr": -2.1, "Ga": -1.66}, "in_equilibrium_with": ["solid AgGaS₂ from the Materials Project", "solid AgCrS₂ (structure by analogy)"]}, "unpaired_electrons": {"+1": 2, "0": 3, "-1": 4}, "capture_of_a_carrier": {"charge_before": 1, "captures": "electron", "zero_phonon_line_eV": 1.02, "relaxation_energy_eV": 0.35, "mean_phonon_energy_meV": 34, "huang_rhys_factor": 10.5, "classical_barrier_to_nonradiative_capture_eV": 0.32, "emission_peak_if_radiative_eV": 0.67, "emission_width_at_300_K_eV": 0.34}}, "structure": {"cell": {"a": 5.823, "c": 10.873}, "sites": [["Ag", "2a", 0, 0, 0], ["Ag", "2c", 0, 0.5, 0.25], ["In", "2b", 0, 0, 0.5], ["Ga", "2d", 0, 0.5, 0.75], ["S", "8g", 0.2244, 0.2653, 0.6316]], "relaxed_in": "r²SCAN", "starting_structure": "a calculated one from the Materials Project"}, "ground_state": {"method": "r²SCAN", "program": "our DFT code", "energy_above_hull_meV_per_atom": 0, "magnetic_order": "none"}, "notes_on_the_results": {"notes": ["Aligned by the mean electrostatic potential, HSE06's valence-band top lies 0.48 eV below r²SCAN's, and its conduction-band bottom 0.20 eV above r²SCAN's, whose gap is 1.15 eV with the supercell's settings. Unless it is said below, a deep level stays put while those edges move, so its depth changes by that edge's shift.", "At a charge of +1, with two unpaired electrons and 83% of the atoms' spin on one Cr, it has 4 S at 2.22 Å, where Ga had 4 S at 2.29 Å. At a charge of 0, with three unpaired electrons and 90% of the atoms' spin on one Cr, it has 4 S at 2.29 Å, where Ga had 4 S at 2.29 Å. At a charge of −1, with four unpaired electrons and 93% of the atoms' spin on one Cr, it has 4 S at 2.36 Å, where Ga had 4 S at 2.29 Å.", "At a charge of +1 the defect can capture an electron from the conduction-band bottom, which frees 1.02 eV. The atoms then move, by 3.1 amu^½ Å in mass-weighted distance, and give 0.35 eV to phonons, so the emission peaks at 0.67 eV. Of that relaxation, 0.09 eV is the correction for the cell's size, mostly for the ions' polarisation beyond it. The motion and its forces are only those within the cell. By the forces that set off that motion, the phonons' mean energy is 34 meV, and so the Huang–Rhys factor is 10. That makes the band 0.26 eV wide at half its height in the cold, and 0.34 eV at 300 K. The two states' parabolas cross 0.32 eV up, which is the classical barrier to capture without light. Any error in HSE06's gap passes into these energies. Stiff modes rule the phonons' mean energy, so the Huang–Rhys factor is a lower bound. This isn't the light of a transition within Cr's own d or f shells, which wasn't calculated. In our tests in GaN, this method's emission peaks were 0.15 to 0.9 eV too low.", "Where Cr has a partly filled d or f shell, its levels are less sure, since r²SCAN misplaces such a shell. At a charge of +3 a state with two unpaired electrons lay lowest in PBEsol, but had some of its charge in a band. So the one that was kept, with no unpaired electrons, may be an excited state, and that charge more stable than it seems.", "With the Fermi level at the valence-band top, the formation energy is 1.47 eV at a charge of +3 and 10.69 eV at −3. By these runs those charges are never stable, and in a larger cell the defect may not keep them.", "At a charge of −2, where it isn't stable, the last carriers may be the band's own, which only so small a cell holds near the defect. The level (0/−1) lies inside r²SCAN's own conduction band, and would leave the gap if it moved with that edge to HSE06's. The level (0/−1) lies so near the conduction-band bottom that the charge −1 may not be stable. Only the nearest neighbours are listed, so longer bonds may be left out."]}, "run_times": {"this_property": ["Our DFT code, r²SCAN single point (8 atoms, 4×4×4 k-mesh): 6 s on 4 vCPUs (AMD EPYC).", "Our DFT code, HSE06 single point (8 atoms, 75 k-points): 30 s on 16 vCPUs (AMD EPYC).", "Our DFT code, r²SCAN single point with band energies (8 atoms, 5×5×5 k-mesh, bands at 4 k-points): 7 s on 4 vCPUs (AMD EPYC).", "Our DFT code, r²SCAN DFPT Γ-point phonons, permittivity and Born charges with their ground state (8 atoms, 128 k-points, 9×9×9 k-mesh for the density and further k-points of its own for the field's response): 80 s on 16 vCPUs (AMD EPYC).", "pydefect, finite-size charge corrections, 40 runs: 2 to 3 s each on 4 vCPUs, summing to 97 s.", "Its runs, timed or not, include those on the perfect crystal, and any on an element, but not those behind its hull of competing phases."]}}